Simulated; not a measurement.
{"formula": "CuInS2", "space_group": "I-42d", "property": "sound speeds, the Debye temperature, and rough estimates of the thermal conductivity", "method": {"name": "Christoffel's equation for sound, starting from the crystal as relaxed in PBEsol", "program": "dft", "run_in": "PBEsol", "by_quantity": ["Debye temperature, longitudinal speed of sound, transverse speed of sound: PBEsol, from the elastic constants"], "in_general": "The elastic constants, from strained cells in the ground state's own method, give the speeds and the Debye temperature. Cahill's model gives the conductivity of a glass, and Slack's formula a rough one for the crystal, with no scattering calculated and the anharmonicity guessed from Poisson's ratio. In our test on 51 measured crystals, with r²SCAN's elastic constants, Slack's was typically off by a factor of 2.6, either way. The ground state's own program gives the stresses. Our own scripts fit the elastic constants to them, and apply the published formulas."}, "structure": {"cell": {"a": 5.483, "c": 11.046}, "sites": [["Cu", "4a", 0, 0, 0], ["In", "4b", 0, 0, 0.5], ["S", "8d", 0.2171, 0.25, 0.125]], "relaxed_in": "PBEsol", "starting_structure": "a measured one from the Crystallography Open Database"}, "values": {"longitudinal_sound_speed_of_a_polycrystal_in_km/s": 4.8, "shear_sound_speed_of_a_polycrystal_in_km/s": 2.35, "Debye_mean_of_the_sound_speeds_in_km/s": 2.61, "highest_sound_speed_in_any_direction_in_km/s": 5.12, "lowest_sound_speed_in_any_direction_in_km/s": 1.79, "acoustic_impedance_of_a_polycrystal_in_MRayl": 23.3, "Debye_temperature_from_the_elastic_constants_in_K": 282, "least_lattice_thermal_conductivity_at_300_K_by_Cahill's_model_in_W/(m_K)": 0.65, "lattice_thermal_conductivity_at_300_K_by_Slack's_formula_in_W/(m_K)": null}, "notes_on_the_results": {"notes": ["Sound, from the elastic constants by the DFT code's PBEsol: in a polycrystal 4.80 km/s lengthwise and 2.35 in shear, from a bulk modulus of 76.1 GPa, a shear modulus of 26.8 GPa and a density of 4.85 g/cm³. Its acoustic impedance is 23.3 MRayl.", "The three waves' speeds in km/s are 4.46, 2.83 and 2.76 along a; 4.49, 2.83 and 2.83 along c. Over all directions they range from 1.79 to 5.12.", "Debye temperature: 282 K, from a mean speed of 2.61 km/s, which is over the single crystal's directions and weights the slowest waves most.", "Cahill's model gives 0.65 W/(m K) at 300 K for the conductivity that its lattice would have as a glass, which is roughly the least that it could have.", "In PBEsol it is a metal, whose electrons carry and scatter heat, so Slack's estimate is left out."]}, "run_times": {"this_calculation": ["PBEsol relaxation in a fixed cell for the elastic constants, 4 runs (8 atoms, 13×13×13 k-mesh): from 41 s to 1.9 min (both of those: 5 steps) on 16 vCPUs (AMD EPYC), summing to 5.4 min."]}}